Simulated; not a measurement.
{"film": "amorphous In–Ga oxide (In:Ga = 3:1)", "defect": "a proton", "series": "Protons in whole cells of amorphous In–Ga–Zn oxides, from film to film", "method": "Plane-wave PAW DFT in our DFT code, at the one k-point (¼, ¼, ¼) and at the film's own fixed lattice. r²SCAN found the structures, with the middle of a smooth cutoff at 330 eV in the searches and then at 540 eV. HSE06, DD-PBE0 and HISS are single points at those structures, at 510 eV. DD-PBE0 has 1/ε∞ = 0.255 of exact exchange, by the film's calculated ε∞, and HISS is a double range-separated hybrid. An even number of electrons was relaxed without spin, and then tested for a lower magnetic state in r²SCAN, but not in the hybrids. \"HSE06, relaxed\" has each structure converged again in HSE06. The search alone was at the k-point (½, ½, ½). A site is named by the metals about its O in the perfect film. The proton was relaxed from three starts on every O, and from more on the lower ones, with no anneal of the film. The hydride was relaxed in holes throughout the cell, and again about the lowest. A minimum or a hop wasn't kept if its atoms that move over 0.5 Å are 20 or more, and form a chain across the cell, and so join their own images. A glass can relax for good when it's disturbed. So at low or limiting minima the defect was undone and the film relaxed, and any gain of over 0.05 eV was added back there, and at each minimum that is nearer to that film than to the first. That test can miss a gain, so a low site may still owe some of its depth to one. It can also find a gain that a form hadn't taken, which puts that form too high. At −1, H was also searched throughout the cell as a hydroxyl beside two electrons that metals trap, mostly by drawing two metals together as the O between them made way. That search was at (¼, ¼, ¼), and passed over any form whose undoing left the glass itself lower. Each such form has its own correction for images. It had no hops, so how fast it arises is unknown. Hops between those minima were then tried in rounds, the likeliest to carry the flow first, by nudged elastic bands or from guessed saddles, and each saddle was converged and relaxed down both sides. It gets the lesser of their gains, and lies no lower than either. A converged elastic band also joins its own ends, at its top, and a low one that failed to was run longer, with twice the images. A band can step over a narrow saddle or a gain, or pass through a minimum or a hop that spans the cell, and so may join its ends too low. The search paired only minima whose O lie within 3.5 Å in the perfect film, and tried at most two hops between two O. But the film can shift two O together, so a last stage also allowed pairs whose O lie further apart, and any hop that was guessed to be low. It tried those that were likely to lower the way across, in up to six rounds. The long-range barrier is the top of the lowest way that was found from a site to its own periodic image, over the cell's lowest site, without the zero-point energy. The diffusivity D is that of one defect in equilibrium on the whole periodic network, as the mean of three axes. The search aims at the lowest way in any direction, so D is often that of one channel, which repeats from cell to cell. Rates are from harmonic transition-state theory with quantum modes and no thermal expansion, times Skodje and Truhlar's tunnelling factor for a parabolic barrier. A prefactor is one saddle's rate divided by exp(−barrier/kT), so it includes the zero-point energy, which the barrier leaves out. Every method's rate has r²SCAN's prefactor, in which any other mode within 15 cm⁻¹ of zero counts as 15. The modes are the whole cell's, at the search's settings. A site's share of the time includes its vibrations' free energy, and a rate from the lowest site counts only for that site's share. Only the sites and saddles that matter most were converged at 540 eV, and have their own hybrids and modes. The rest keep the search's energies, moved as those moved on average, though a hybrid can reorder them by a few tenths of an eV. A linear fit of ours, of the hybrids' energies to interatomic distances, then picked any further minima of charge +1 that a hybrid might put under the lowest, and up to three of those were converged too. One was passed over if it lay in another relaxed film, or if its own or a neighbour's undoing showed a gain in r²SCAN, or by that fit one of over half its depth in a hybrid. No value is the fit's. It also picked saddles to converge, where their assumed heights made a hybrid's way across seem too low or too high. A step's free energy is never taken as lower than that of either end. Where unconverged minima more than halved D in that way, the weightiest were converged too. A missed hop would make D too low, and a missed deeper site too high. A real film also has rarer and deeper sites than one cell, and other defects that trap, so fewer defects should move more slowly there. A formation energy has the Fermi level at the same method's conduction edge, with the atoms at rest, counts O from ½O₂ and H from ½H₂, and has Kumagai and Oba's correction for a charge's images, as the mean over the cell's converged structures at that charge. The level is the Fermi level at which the lowest forms that were found at the two charges tie, wherever they lie in the cell. It's counted from that edge, so one in the gap is negative. D at the edge is for the Fermi level at the conduction edge, if the proton freely becomes the cell's lowest hydride or, where that was searched, its lowest hydroxyl beside two trapped electrons, which are assumed not to move. It counts H's own three modes in each. A hydride can in fact hop, which may raise it by several decades where the (+1/−1) level is in the gap, while a lower form at −1 would lower it. In, Ga and Zn count as bonded to O within 2.65, 2.35 and 2.5 Å, and to H within 2.45, 2.2 and 2.25. A bond to O is broken or made if it passes that by 0.15 Å on both sides.", "film's_making": "The film is modelled by 8 cubic, periodic and stoichiometric cells of 180 atoms, with no surface and no hydrogen of their own. A learned potential cooled each from a melt, at 10 K/ps from 1,900 to 700 K, at no pressure. r²SCAN relaxed the cells to zero pressure, though a cube keeps a shear stress of about 1 GPa, and aged them: it put a vacancy (neutral, and +2) or a proton at each O, or a hydride beside each metal atom, relaxed, undid that and relaxed again, and kept any form that was over 0.04 eV lower with no O–O or metal–metal bond. A wider search can still find lower ones. A sputtered or ALD film isn't made so, and its structure may differ.", "known_errors": "In six cells of different compositions, r²SCAN's search went on with more starts at every O and about 70% more hops, but within its limits on which minima it pairs. That moved the barrier by at most 0.04 eV (3%), and D at 300 °C by at most 0.4 of a decade. An anneal by a learned potential, of 32 ps at up to 900 K, then led to a deeper site in two, by 0.12 and 0.18 eV (9 and 15% of the barrier, and about a decade in D), or in all six, by up to 0.5, if changes that span the cell count. In 14 cells the lowest site and the two weightiest saddles were converged again in a cell eight times as large, in r²SCAN at the lower cutoff and with no new search. The heights of 27 saddles moved by 0.12 eV (root mean square; 9% of the mean barrier), and by up to 0.3, while 1 didn't converge. None of those cells was of lowered density. Some of a site's depth in a hybrid may be a gain of the film's that r²SCAN lacks. The remaining tests were of single hops in such films. At the full cutoff and with opposite finite differences, 12 hops' r²SCAN prefactors moved by 0.08 of a decade (root mean square; 20%), but the harmonic approximation itself wasn't tested. At the same structures, 31 r²SCAN barriers differed in VASP by 0.05 eV (root mean square; 6%). Against the RPA at the same structures, 36 barriers of defects with H were on average 12% lower in r²SCAN, and 7 to 8% in HSE06 and DD-PBE0, while HISS's scattered by 12%. For 24 of bare vacancies, the root mean square difference was 5% in HSE06 and DD-PBE0, 10% in r²SCAN and 14% in HISS.", "lab_check": "For H⁺ in crystalline In₂O₃, HSE06's diffusivity at 450 °C was 6 times the measured one, within our bar of 30 times, but its activation energy was 44% (0.21 eV) too high, which misses our bar of 25%. In amorphous InGaZnO₄, HSE06's diffusivity (a geometric mean of eight cells) was off from four measured ones by a factor of 12 (from the logarithms' root mean square), within the bar of 30, being about 12 times too low at 100 °C and 19 times too high at 400. Its activation energy was 54% (0.44 eV) over the slope through those four, which misses the bar of 25%, and the other methods' were 46 to 68% over. The search was widened after the first comparison, in which HSE06 had a factor of 14 and 61%. The four are from one study, by way of a later paper's figure, of films rich in H whose ratio we took to be 1:1:1, and don't lie on one line: deuterium's slope up to 200 °C is 0.89 eV, and H's from 300 °C is 1.29. In crystalline ZnO, where we set no bar as measured slopes disagree, HSE06's diffusivity at 300 °C was about 85 times two measured ones, which traps may lower. Models of films' anneals and transistors' drift that were built on like calculations have missed their tests against measurements.", "cell": {"name": "cell 5", "atoms": "In54 Ga18 O108", "side_Å": 13.21, "film's_density_g/cm³": 6.51, "defects_per_cm³": "4e+20"}, "search": "480 relaxations and 363 tried hops (3 of them in the last stage) gave 297 minima and 311 saddles that were kept. Of those, 6 sites and 14 tops were converged at 540 eV and kept, which in r²SCAN at 300 °C have 100% of the defect's time and 67% of the resistance. The main ones are given.", "lowest_sites": [{"site": "O 86 (In2Ga)", "hydrogen": [{"nearest_O_Å": 0.99, "next_O_Å": 1.79, "between_those_O_Å": 2.7, "nearest_O's_metals": "Ga at 1.87 Å (5 O), In at 2.16 Å (6 O)", "Bader_charge_e": 0.62}], "film's_change": {"furthest_move": "O by 1.29 Å", "move_over_0.5_Å": "2 O", "bonds_broken": "3 In–O", "bonds_made": "1 In–O and 1 Ga–O"}, "over_the_lowest_eV": {"r²SCAN": 0.0, "HSE06": 0.02, "DD-PBE0": 0.03, "HISS": 0.17, "HSE06, relaxed": 0.02}, "share_of_the_defect's_time_in_r²SCAN": {"100 °C": "32%", "400 °C": "26%"}}, {"site": "O 86 (In2Ga)", "hydrogen": [{"nearest_O_Å": 0.973, "next_O_Å": 2.11, "between_those_O_Å": 2.94, "nearest_O's_metals": "Ga at 1.87 Å (5 O), In at 2.17 Å (6 O)", "Bader_charge_e": 0.61}], "film's_change": {"furthest_move": "O by 1.25 Å", "move_over_0.5_Å": "2 O", "bonds_broken": "3 In–O", "bonds_made": "1 In–O and 1 Ga–O"}, "over_the_lowest_eV": {"r²SCAN": 0.01, "HSE06": 0.04, "DD-PBE0": 0.05, "HISS": 0.17, "HSE06, relaxed": 0.03}, "share_of_the_defect's_time_in_r²SCAN": {"100 °C": "63%", "400 °C": "60%"}}, {"site": "O 118 (In3)", "hydrogen": [{"nearest_O_Å": 0.994, "next_O_Å": 1.75, "between_those_O_Å": 2.74, "nearest_O's_metals": "In at 2.20 Å (6 O), In at 2.33 Å (7 O), In at 2.34 Å (7 O)", "Bader_charge_e": 0.61}], "film's_change": {"furthest_move": "O by 0.22 Å"}, "over_the_lowest_eV": {"r²SCAN": 0.02, "HSE06": 0.0, "DD-PBE0": 0.0, "HISS": 0.0, "HSE06, relaxed": 0.0}, "share_of_the_defect's_time_in_r²SCAN": {"100 °C": "4%", "400 °C": "5%"}}], "lowest_way_across_in_r²SCAN": {"steps": 20, "sites": "O 120 (In2Ga), O 73 (In3Ga), O 129 (In2Ga), O 118 (In3), O 90 (In4), O 145 (In3), O 111 (In4), O 77 (InGa2), O 175 (In2Ga), O 126 (In2Ga), O 122 (InGa2), O 86 (In2Ga), O 179 (In2Ga), O 120 (In2Ga)"}, "limiting_steps": [{"step": "the proton moves to another O", "top": "a saddle", "sites": ["In3", "In4"], "H_moves_Å": 2.32, "film's_change": {"furthest_move": "O by 1.10 Å", "move_over_0.5_Å": "1 O and 1 In", "bonds_broken": "4 In–O", "bonds_made": "3 In–O"}, "hydrogen": [{"nearest_O_Å": 1.171, "next_O_Å": 1.28, "between_those_O_Å": 2.41, "nearest_O's_metals": "In at 2.24 Å (6 O), In at 2.29 Å (6 O), In at 2.52 Å (6 O)", "Bader_charge_e": 0.58}], "atoms_within_3.5_Å_of_the_moving_H_xyz": "H 0.00 0.00 0.00; O -0.05 -0.27 -1.14; O 0.48 0.10 1.18; In 1.76 -1.16 -0.17; In -1.38 1.58 -0.92; O -0.49 2.58 0.61; In -0.86 -0.74 2.60; In 1.00 1.98 2.14; O -2.73 -0.08 -1.44; O -1.91 -2.09 1.28; O 1.02 -2.94 0.85; O 2.74 -0.08 -1.76; O -2.68 0.50 1.84; O 0.76 2.54 -2.05", "imaginary_wavenumber_cm⁻¹": 840, "over_the_lowest_site_eV": {"r²SCAN": 1.73, "HSE06": 1.69, "DD-PBE0": 1.7, "HISS": 1.76, "HSE06, relaxed": 1.69}, "prefactor_from_r²SCAN's_lowest_site_THz": {"100 °C": 1300.0, "200 °C": 620.0, "300 °C": 400.0, "400 °C": 290.0}, "share_of_the_network's_resistance_in_r²SCAN": {"100 °C": "31%", "400 °C": "15%"}}, {"step": "the proton moves to another O", "top": "a saddle", "sites": ["In4", "In4"], "H_moves_Å": 1.84, "film's_change": {"furthest_move": "O by 1.14 Å", "move_over_0.5_Å": "3 O and 2 In", "bonds_broken": "5 In–O", "bonds_made": "4 In–O"}, "hydrogen": [{"nearest_O_Å": 1.177, "next_O_Å": 1.25, "between_those_O_Å": 2.39, "nearest_O's_metals": "In at 2.13 Å (6 O), In at 2.15 Å (5 O), In at 2.50 Å (6 O)", "Bader_charge_e": 0.6}], "atoms_within_3.5_Å_of_the_moving_H_xyz": "H 0.00 0.00 0.00; O -1.11 0.37 0.09; O 1.19 -0.09 -0.36; In 0.02 2.14 0.50; In -0.01 -0.97 -2.05; O -0.47 -2.59 -0.80; In -2.27 -0.48 1.67; O 1.58 0.84 2.33; O -0.59 -1.58 2.47; In 2.75 -0.39 1.12; In 0.43 -2.87 1.06; O -0.81 2.73 -1.47; O 1.06 0.47 -3.18; In 2.60 1.17 -1.96; O -1.62 -0.02 -3.09", "imaginary_wavenumber_cm⁻¹": 856, "over_the_lowest_site_eV": {"r²SCAN": 1.72, "HSE06": 1.67, "DD-PBE0": 1.69, "HISS": 1.75, "HSE06, relaxed": 1.66}, "prefactor_from_r²SCAN's_lowest_site_THz": {"100 °C": 1600.0, "200 °C": 740.0, "300 °C": 470.0, "400 °C": 340.0}, "share_of_the_network's_resistance_in_r²SCAN": {"100 °C": "20%", "400 °C": "9%"}}, {"step": "the proton turns on its O", "top": "a saddle", "sites": ["In2Ga"], "H_moves_Å": 2.51, "film's_change": {"furthest_move": "O by 0.51 Å", "move_over_0.5_Å": "1 O", "bonds_broken": "1 In–O"}, "hydrogen": [{"nearest_O_Å": 0.959, "next_O_Å": 2.28, "between_those_O_Å": 3.14, "nearest_O's_metals": "In at 2.11 Å (5 O), In at 2.14 Å (6 O)", "Bader_charge_e": 0.53}], "atoms_within_3.5_Å_of_the_moving_H_xyz": "H 0.00 0.00 0.00; O -0.31 -0.25 -0.87; Ga -0.19 1.49 1.38; O 1.57 1.08 1.26; O -1.00 0.02 2.15; O -1.24 2.11 -0.10; In 0.60 -2.15 -1.06; In -2.18 0.56 -1.50; O 1.63 1.79 -1.71; In 2.91 0.52 -0.26; O -1.49 -2.62 0.14; O 2.40 -1.03 -1.57; In -2.61 -1.25 1.55; In 0.75 0.42 -3.27; O 1.42 -3.04 0.51; O 0.18 -1.70 -2.98", "imaginary_wavenumber_cm⁻¹": 505, "over_the_lowest_site_eV": {"r²SCAN": 1.69, "HSE06": 1.75, "DD-PBE0": 1.75, "HISS": 1.82, "HSE06, relaxed": 1.74}, "prefactor_from_r²SCAN's_lowest_site_THz": {"100 °C": 68.0, "200 °C": 73.0, "300 °C": 77.0, "400 °C": 81.0}, "share_of_the_network's_resistance_in_r²SCAN": {"100 °C": "11%", "400 °C": "6%"}}, {"step": "the proton turns on its O", "top": "a saddle", "sites": ["In4"], "H_moves_Å": 2.46, "film's_change": {"furthest_move": "In by 0.51 Å", "move_over_0.5_Å": "1 In", "bonds_broken": "1 In–O"}, "hydrogen": [{"nearest_O_Å": 0.971, "next_O_Å": 2.26, "between_those_O_Å": 3.14, "nearest_O's_metals": "In at 2.12 Å (6 O), In at 2.34 Å (6 O), In at 2.52 Å (7 O)", "Bader_charge_e": 0.55}], "atoms_within_3.5_Å_of_the_moving_H_xyz": "H 0.00 0.00 0.00; O -0.43 -0.87 -0.08; O 1.80 1.33 -0.30; In 1.77 -0.19 1.42; O -1.34 1.85 0.29; In -2.08 0.02 -1.08; In 0.18 2.52 -1.24; O 2.62 -1.25 -0.21; O -0.87 1.13 -2.55; O 0.54 -1.53 2.52; In 0.96 -2.51 -1.41; O 1.16 1.74 2.30; In -1.04 -2.72 1.21; O -0.43 -1.67 -2.72; In -0.92 2.00 2.41", "imaginary_wavenumber_cm⁻¹": 329, "over_the_lowest_site_eV": {"r²SCAN": 1.75, "HSE06": 1.64, "DD-PBE0": 1.65, "HISS": 1.59, "HSE06, relaxed": 1.62}, "prefactor_from_r²SCAN's_lowest_site_THz": {"100 °C": 4.9, "200 °C": 6.0, "300 °C": 6.8, "400 °C": 7.4}, "share_of_the_network's_resistance_in_r²SCAN": {"100 °C": "0%", "400 °C": "1%"}, "sets_the_barrier_in": ["HSE06", "DD-PBE0", "HISS"]}, {"step": "the proton moves to another O", "top": "a saddle", "sites": ["In2Ga", "In3Ga"], "H_moves_Å": 1.64, "film's_change": {"furthest_move": "In by 1.02 Å", "move_over_0.5_Å": "1 In", "bonds_broken": "1 In–O", "bonds_made": "1 In–O"}, "hydrogen": [{"nearest_O_Å": 1.182, "next_O_Å": 1.27, "between_those_O_Å": 2.4, "nearest_O's_metals": "Ga at 1.87 Å (4 O), In at 2.23 Å (6 O), In at 2.25 Å (5 O)", "Bader_charge_e": 0.6}], "atoms_within_3.5_Å_of_the_moving_H_xyz": "H 0.00 0.00 0.00; O 0.93 0.16 0.71; O -0.98 0.33 -0.74; In 0.37 2.13 -0.20; Ga 0.30 -0.58 2.32; Ga -0.49 -1.05 -2.26; O 1.33 -1.12 -2.01; In -2.50 -0.85 0.36; O -1.08 -1.72 1.79; In 2.69 -0.13 -0.63; O -1.33 -2.22 -1.05; O 1.81 1.60 -1.50; O -0.59 2.93 1.43; O -0.56 0.77 3.26", "over_the_lowest_site_eV": {"r²SCAN": 1.63, "HSE06": 1.68, "DD-PBE0": 1.69, "HISS": 1.82, "HSE06, relaxed": 1.6}, "share_of_the_network's_resistance_in_r²SCAN": {"100 °C": "0%", "400 °C": "1%"}, "sets_the_barrier_in": ["HSE06, relaxed"]}, {"step": "the proton turns on its O", "top": "a saddle", "sites": ["In2Ga"], "H_moves_Å": 1.27, "film's_change": {"furthest_move": "O by 0.43 Å"}, "hydrogen": [{"nearest_O_Å": 0.966, "next_O_Å": 2.12, "between_those_O_Å": 2.96, "nearest_O's_metals": "Ga at 1.86 Å (4 O), In at 2.18 Å (6 O)", "Bader_charge_e": 0.56}], "atoms_within_3.5_Å_of_the_moving_H_xyz": "H 0.00 0.00 0.00; O 0.93 -0.03 -0.25; O -1.99 -0.17 -0.72; Ga 1.91 1.12 0.84; In -1.58 -1.25 1.26; O -0.61 0.24 2.29; In -1.19 1.80 -1.13; In 1.16 -1.91 -1.32; O -0.23 -2.73 0.28; O 0.57 2.79 -0.55; O -0.68 0.68 -2.94; O 1.14 2.23 2.02", "imaginary_wavenumber_cm⁻¹": 174, "over_the_lowest_site_eV": {"r²SCAN": 1.67, "HSE06": 1.6, "DD-PBE0": 1.61, "HISS": 1.63, "HSE06, relaxed": 1.59}, "prefactor_from_r²SCAN's_lowest_site_THz": {"100 °C": 3.1, "200 °C": 3.9, "300 °C": 4.4, "400 °C": 4.8}, "share_of_the_network's_resistance_in_r²SCAN": {"100 °C": "0%", "400 °C": "0%"}, "sets_the_barrier_in": ["r²SCAN"]}], "long-range_barrier_eV": {"r²SCAN": 1.67, "HSE06": 1.64, "DD-PBE0": 1.65, "HISS": 1.59, "HSE06, relaxed": 1.6}, "its_range_across_methods": {"eV": 0.08, "percent_of_their_mean": 5}, "that_barrier_plus_the_lowest_site's_formation_energy_eV": {"r²SCAN": 0.04, "HSE06": 0.17, "DD-PBE0": 0.49, "HISS": 0.47, "HSE06, relaxed": 0.16}, "level_(+1/−1)_between_the_lowest_forms,_with_H⁻_alone_at_−1,_from_the_conduction_edge_eV": {"r²SCAN": 1.41, "HSE06": 1.27, "DD-PBE0": 0.95, "HISS": 0.84, "HSE06, relaxed": 1.24}, "that_level_with_the_lower_of_H⁻_and_a_hydroxyl_beside_two_trapped_electrons_eV": {"r²SCAN": 1.04, "HSE06": 0.84, "DD-PBE0": 0.52, "HISS": 0.5, "HSE06, relaxed": 0.8}, "methods_agree_on_that_one's_sign": true, "note_on_it": "In r²SCAN it rests on a shallow trap, whose electrons the band may take in a larger cell.", "diffusivity": {"100 °C": {"log10_of_D_in_cm²/s": {"r²SCAN": -23.0, "HSE06": -22.3, "DD-PBE0": -22.3, "HISS": -22.1, "HSE06, relaxed": -22.2}, "range_in_decades": 0.8, "log10_of_D_at_the_edge": "the same", "proton's_over_deuteron's_in_r²SCAN": 2.7}, "200 °C": {"log10_of_D_in_cm²/s": {"r²SCAN": -18.3, "HSE06": -17.8, "DD-PBE0": -17.8, "HISS": -17.6, "HSE06, relaxed": -17.8}, "range_in_decades": 0.8, "log10_of_D_at_the_edge": "the same", "proton's_over_deuteron's_in_r²SCAN": 2.2}, "300 °C": {"log10_of_D_in_cm²/s": {"r²SCAN": -15.3, "HSE06": -14.9, "DD-PBE0": -14.9, "HISS": -14.6, "HSE06, relaxed": -14.9}, "range_in_decades": 0.7, "log10_of_D_at_the_edge": "the same", "proton's_over_deuteron's_in_r²SCAN": 1.9}, "400 °C": {"log10_of_D_in_cm²/s": {"r²SCAN": -13.2, "HSE06": -12.9, "DD-PBE0": -12.9, "HISS": -12.6, "HSE06, relaxed": -12.8}, "range_in_decades": 0.6, "log10_of_D_at_the_edge": "the same", "proton's_over_deuteron's_in_r²SCAN": 1.8}}, "Arrhenius_fit_of_D": {"activation_energy_eV": {"r²SCAN": 1.62, "HSE06": 1.56, "DD-PBE0": 1.56, "HISS": 1.59, "HSE06, relaxed": 1.56}, "log10_of_D0_in_cm²/s": {"r²SCAN": -1.0, "HSE06": -1.2, "DD-PBE0": -1.2, "HISS": -0.7, "HSE06, relaxed": -1.2}}, "notes": ["The defect was undone at 58 minima of charge +1, and the film gained under 0.05 eV at each.", "At 1 of these sites and saddles the modes failed, or didn't suit a minimum or a saddle, so the others' stand in."], "run_times": ["rough r²SCAN relaxations of a search, in our DFT code, 64 runs (180 atoms): 46 to 192 s each on 4 vCPUs (AMD EPYC, Intel Xeon).", "rough r²SCAN searches for saddles, from guesses or nudged elastic bands, with their descents, in our DFT code, 120 runs (181 atoms): 669 to 4,060 s each on 4 vCPUs (AMD EPYC).", "rough r²SCAN searches for saddles, from guesses or nudged elastic bands, with their descents, in our DFT code, 3 runs (181 atoms): 235 to 418 s each on 8 vCPUs (AMD EPYC, Intel Xeon).", "r²SCAN relaxation and single point, in our DFT code, 6 runs (181 atoms): 12 to 19 s each on one H200.", "single points in HSE06, DD-PBE0, HISS, with the search for lower states, in our DFT code, 18 runs (181 atoms): 38 to 50 s each on one H200.", "HSE06 relaxation and single point, in our DFT code, 6 runs (181 atoms): 21 to 24 s each on one H200.", "the whole cell's rough r²SCAN force constants, by finite differences, in our DFT code, 18 runs (181 atoms): 126 to 162 s each on one H200.", "r²SCAN saddle search and single point, in our DFT code, 12 runs (181 atoms): 13 to 19 s each on one H200.", "HSE06 saddle search and single point, in our DFT code, 12 runs (181 atoms): 28 to 42 s each on one H200.", "the molecule H₂ in each method, in our DFT code (2 atoms): 44 s on one H200.", "r²SCAN saddle search and single point, in our DFT code, 2 runs (181 atoms): 312 to 521 s each on 8 vCPUs (AMD EPYC, Intel Xeon).", "single points in HSE06, DD-PBE0, HISS, with the search for lower states, in our DFT code, 2 runs (181 atoms): 47 to 48 s each on one H100.", "HSE06 saddle search and single point, in our DFT code, 2 runs (181 atoms): 32 to 45 s each on one H100.", "the whole cell's rough r²SCAN force constants, by finite differences, in our DFT code, 2 runs (181 atoms): 158 s each on one H100."]}